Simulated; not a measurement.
{"formula": "Y2O3", "space_group": "Ia-3", "property": "a calculation that gave no result", "of": {"calculation": "a search for hops in a learned potential", "settings": {"ion": "Y", "by": "interstitial"}}, "method": {"name": "a search for hops in a learned potential, for the crystal as relaxed in r²SCAN", "program": "UPET 0.3.1, and our DFT code"}, "notes": ["The remaining notes are on the crystal's structure and ground state.", "The gap in r²SCAN is typically 20 to 30% too narrow, by our tests."], "caution": "The crystal's structure or ground state is in some doubt; see the notes after the results.", "structure": {"cell": {"a": 10.61}, "sites": [["Y", "8a", 0, 0, 0], ["Y", "24d", 0.2826, 0, 0.25], ["O", "48e", 0.0983, 0.1408, 0.6299]], "relaxed_in": "r²SCAN", "starting_structure": "a measured one from the Crystallography Open Database"}, "ground_state": {"method": "r²SCAN", "program": "our DFT code", "energy_above_hull_meV_per_atom": 0, "magnetic_order": "none"}, "notes_on_the_results": {"notes": ["No barrier is given for interstitial Y, since the search in the learned potential failed to reach the saddle of a hop that may decide the barrier, and a second search, in PET-OMat, gave no sound path either. So DFT had no sound path to calculate. The search ran in the learned potential PET-MAD, in a supercell of 80 atoms that repeats every 10.6 Å, with the crystal's lattice held. The interstitial and its saddles were then relaxed again in a cell of 320 atoms (18.4 Å), whose energies are given. The potential has no notion of charge. The interstitial can rest in several forms. Form A is at (0.12, 0.12, 0.12), with 6 O at 2.22 to 2.35 Å and 4 Y at 2.85 Å. Form B, which is 0.71 eV higher, is at (0.25, 0.25, 0.25), with 6 O at 2.25 Å and 6 Y at 2.94 Å. Form C, which is 0.26 eV higher, is a pair of Y atoms 3.18 Å apart that share one Y1 site. Energies are counted from the interstitial's lowest form. The interstitial's lowest hops are one from form A to form C, of 1.60 Å along ⟨111⟩, with its saddle at 0.55 eV in the smaller cell; one from form A to form A, of 3.75 Å along ⟨110⟩, at 1.67 eV; one from form A to form C, in which 3 atoms move together, by 3.78, 2.55 and 1.58 Å, at 1.72 eV; one from form A to form A, in which 2 atoms move together, by 4.04 and 2.55 Å, at 1.73 eV; another from form A to form A, in which 2 atoms move together, by 4.04 and 2.55 Å, at 1.73 eV. A saddle that is given only for the smaller cell couldn't be followed into the larger. Of 29 candidate hops, 23 were followed to a saddle, and 15 of those proved to be several hops in a row. As the potential relaxes them, without DFT, the hops that it followed to a saddle cross the crystal in all three directions at 1.67 eV, which is at best an upper limit. That figure doesn't count as a value. Halfway along, and roughly relaxed by the potential in the smaller cell, one hop whose saddle wasn't reached lies at 0.84 eV. The search broke down there, so that is no result. Its band had its highest image at 5.60 eV when given up, which is no result either. The search was then repeated with PET-OMat as the potential. As the potential relaxes them, without DFT, the hops that it followed to a saddle cross the crystal in all three directions at 1.07 eV, which fails a check and may be far off. That figure doesn't count as a value. Halfway along, and roughly relaxed by the potential in the smaller cell, one hop whose saddle wasn't reached lies at 1.01 eV. The search broke down there, so that is no result. Its band had its highest image at 8.56 eV when given up, which is no result either. Every barrier, place, length and energy here, but the perfect crystal's, comes from structures that the learned potential relaxed and DFT didn't. Fixed settings of the search for hops, unless a run says otherwise: BFGS relaxes the defect's forms to 0.015 eV/Å or for 150 steps, whichever comes first. A band starts with 5 to 9 images between its ends, and has springs of 1 eV/Å² and the improved tangent. FIRE moves it to 0.3 eV/Å or for 25 steps, and then, with its top image climbing and looser limits for the others, to 0.04 eV/Å or for 80 steps. A band that passes a resting place is split there. A top image that hasn't settled is then moved on its own, by BFGS. A hop is given up if its ends relax to other places, if over 0.12 eV/Å is left on its top image, or if an atom jumps over 2.2 Å between images. In a larger cell BFGS relaxes each form and saddle to 0.01 eV/Å or for 110 steps, with a saddle kept from moving along its band. Any band still running 120 minutes into the search is stopped, and so is any relaxation at 180 minutes. Within one search, any second potential only recalculates the energies, with no atom moved, and its figures aren't given here.", "In hindsight, the atoms don't move in step in the hops whose moves are 3.78, 2.55 and 1.58 Å; and 4.04 and 2.55 Å, though they're said to move together. At the top of each path, at least one of them has under a third of the fastest one's pace, for the length of its move.", "The remaining notes are on the crystal's structure and ground state.", "Only estimates put some other structures of this formula higher, so one may still be lower. They rest partly on a stored DFT result in ABINIT's r²SCAN, shifted by a fit to the scale of our DFT code's r²SCAN, and partly on structures that a learned potential relaxed, and DFT didn't."]}, "run_times": {"this_calculation": ["The learned potential PET-MAD, relaxations and nudged elastic bands for an interstitial's hops (81 atoms, at least 23 paths, minima and saddles relaxed again with 321 atoms): 1.9 h on 16 vCPUs (AMD EPYC).", "The learned potential PET-OMat, relaxations and nudged elastic bands for an interstitial's hops (81 atoms, at least 15 paths, minima and saddles relaxed again with 321 atoms): 58 min on 16 vCPUs (AMD EPYC).", "Together these used 46 vCPU-hours."]}}